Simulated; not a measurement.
{"formula": "Y6Ag2In", "space_group": "Immm", "property": "orbital make-up of the electronic states", "method": {"name": "r²SCAN, with Löwdin's projections of the states", "program": "our DFT code", "known_error": "In our tests on 61 crystals, our DFT code and VASP agreed within 0.05 eV on a centre and 1 point on a share nine times in ten, but another choice of orbitals often changes a share by 10 to 60% of itself, and typically moves a centre by 0.1 eV, or by 0.3 for an early metal's d and 0.7 for a metal's p."}, "notes": ["Our DFT code projects the states on free atoms' orbitals, made orthogonal by Löwdin's method, and our own script averages over energy, so counts and shares are approximate.", "A shell's centre is the mean energy of the middle 80% of its filled states, over all its element's atoms, and its marks are the means around their 10% and 90% points. Its count includes its share of the bonds, so a formally empty shell has one too.", "Energies are from the Fermi level, and states are counted down to −12 eV, or −17 for Y 4d, In 5s and In 5p. A shell may have gaps between its marks, so its centre is a mean and needn't be a level. Weight in a distant band can pull a mark far out, and the centre too.", "Densities of states are of both spins, and are converged to about 5%, except beside narrow peaks and in dips. Those at the Fermi level are averaged over about 0.1 eV, so beside a steep edge they take in its tail.", "The rest of the states lies in shells that aren't named, such as most elements' outer s, or in no orbital, as between the atoms. Most metals' empty p shells aren't projected on, so their neighbours' counts and shares take in part of that weight.", "The d shell of Y is wide enough to take in part of the neighbours' states, so its weight in the filled states and at the Fermi level can be too high.", "These states are calculated without spin–orbit coupling, which would split In 5p."], "structure": {"cell": {"a": 9.978, "b": 9.802, "c": 10.432}, "sites": [["Y", "8l", 0, 0.2085, 0.1759], ["Y", "8m", 0.3023, 0, 0.2386], ["Y", "8n", 0.3164, 0.2794, 0], ["Ag", "4e", 0.1485, 0, 0], ["Ag", "4i", 0, 0, 0.3703], ["In", "2b", 0, 0.5, 0.5], ["In", "2d", 0.5, 0, 0.5]], "relaxed_in": "r²SCAN", "starting_structure": "a calculated one from the Alexandria database"}, "values": {"filled_shells": {"Y 4d": {"electrons_per_atom": 2.0, "centre_eV": -1.29, "lower_mark_eV": -4.2, "upper_mark_eV": -0.2}, "Ag 4d": {"electrons_per_atom": 9.7, "centre_eV": -5.47, "lower_mark_eV": -6.0, "upper_mark_eV": -5.0}, "In 5s": {"electrons_per_atom": 1.2, "centre_eV": -5.73, "lower_mark_eV": -6.5, "upper_mark_eV": -3.4}, "In 5p": {"electrons_per_atom": 2.7, "centre_eV": -1.77, "lower_mark_eV": -3.3, "upper_mark_eV": -0.6}}, "states_at_the_fermi_level_per_eV_per_atom": 0.91, "mean_states_per_eV_per_atom_in_ranges_from_the_fermi_level": {"−1.5 to 0 eV": 0.84, "−0.3 to 0 eV": 0.94, "0 to 0.3 eV": 0.89, "0 to 1.5 eV": 1.24}, "shares_at_the_fermi_level_percent": {"Y 4d": 75, "In 5p": 5, "Ag 4d": 2, "the rest": 17}, "states_at_the_fermi_level_per_eV_per_atom_of_its_element": {"Y 4d": 1.03, "Ag 4d": 0.083, "In 5s": 0.019, "In 5p": 0.45}}, "ground_state": {"method": "r²SCAN", "program": "our DFT code", "energy_above_hull_meV_per_atom": 37, "magnetic_order": "none"}, "notes_on_the_results": {"notes": ["Within 1.5 eV of the Fermi level the density of states, per eV and atom and averaged over about 0.1 eV, is highest (1.56) at +0.65 eV. Within 1.5 eV of the Fermi level it is lowest (0.40) at the lower end of that range."]}, "run_times": {"this_property": ["Our DFT code, r²SCAN single point with density of states (18 atoms, 5×5×5 k-mesh, 10×10×10 k-mesh for the density of states): 1.9 min on 16 vCPUs (AMD EPYC)."]}}